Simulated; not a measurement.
{"formula": "ReRh2Pt2", "space_group": "I4/mmm", "property": "Bader charges", "method": {"name": "r²SCAN, with Bader's analysis of the density", "program": "our DFT code", "known_error": "In our tests on over 100 crystals, our DFT code's and VASP's mean charges of an element differed by 0.01 e in the median, and by about 0.3 e at most, in perchlorates, where our DFT code's match a calculation with all the electrons."}, "notes": ["A Bader charge is not an oxidation state: in a salt it's usually smaller, and in an alloy it also counts how the atoms share the space.", "Our own script averages the atoms' charges, and gives any maximum of the density on a bond between two like atoms of a non-metal or metalloid to those atoms.", "Electrons between the atoms, as in an electride, count as an atom's unless the density has a maximum there.", "The values leave out spin–orbit coupling."], "structure": {"cell": {"a": 2.719, "c": 19.63}, "sites": [["Re", "2a", 0, 0, 0], ["Rh", "4e", 0, 0, 0.4062], ["Pt", "4e", 0, 0, 0.1975]], "relaxed_in": "r²SCAN", "starting_structure": "a calculated one from the Alexandria database"}, "values": {"mean_charges_e": {"Re": 0.48, "Rh": -0.09, "Pt": -0.15}, "mean_basin_volumes_Å3": {"Re": 13.7, "Rh": 13.7, "Pt": 15.7}}, "ground_state": {"method": "r²SCAN", "program": "our DFT code", "energy_above_hull_meV_per_atom": 18, "magnetic_order": "none"}, "run_times": {"this_property": ["Our DFT code, r²SCAN single point with Bader charges (5 atoms, 1,323 k-points): 20 s on 4 vCPUs (Intel Xeon)."]}}